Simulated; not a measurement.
{"series": "Crystals in Fm-3m with 2 Ni, 1 Sc and 1 X in the primitive cell: Hall coefficients", "what_changes": "the element X, and at times its site or the structure's type", "about": "These values are gathered from the members' own records, and the series may have further members that aren't given here. A pair of members is compared in the methods that have both. The methods disagree on it if two put it in opposite orders, each by more than any stated margin, and it's otherwise too close to tell if one is within that margin. Signs are counted likewise. A percentage is null where the mean size is within the margin. Agreement between methods doesn't show that they're right.", "quantities": [{"quantity": "the mean weak-field Hall coefficient at 295 K, for equal mean free paths, in 1e-10 m³/C", "methods_and_checks": ["Plane-wave PAW DFT, on perfect crystals at zero pressure, some of which may really be disordered, or stable only at another pressure or temperature. The main method is r²SCAN. Every method takes the main one's 0 K lattice. The transport is semiclassical, and the scattering isn't calculated: all states are assumed to have equal paths. The mean is a third of the Hall tensor's trace, and is negative for electrons. Our Hall coefficients missed their lab check, which was fixed beforehand for equal paths. In 15 nonmagnetic compounds at room temperature, two of them silicides and none an aluminide, the main method's differed from the measured ones by a median 59%, with one sign wrong, and 5 of 14 elements' signs were wrong too. For equal times the compounds' differed by 57%, with no sign wrong. With the phonons' own scattering they differed by 39%, with no sign wrong, in the 14 that gave a value. Most of the measurements are of films or were read off figures, and three doubtful ones were left out. Other studies of three of our worst misses, which we looked for only afterwards, differ from those used by up to tenfold and lie nearer to ours, so these figures may overstate our errors up to twofold."], "members": [{"member": "Ni2ScAl (Fm-3m)", "note": "In HSE06 the program warned of a possible lower state, with a gap or unpaired spins, though true metals can get that warning too. None was searched for.", "r²SCAN": 1.29, "PBEsol": 1.27, "LAK": 1.29, "HSE06": 1.42}, {"member": "ScNi2Ga (Fm-3m)", "note": "In HSE06 the program warned of a possible lower state, with a gap or unpaired spins, though true metals can get that warning too. None was searched for.", "r²SCAN": 1.11, "PBEsol": 1.08, "LAK": 1.22, "HSE06": 0.959, "r²SCAN with spin–orbit coupling": 1.11}, {"member": "ScNi2In (Fm-3m)", "note": "In HSE06 the program warned of a possible lower state, with a gap or unpaired spins, though true metals can get that warning too. None was searched for.", "r²SCAN": 1.02, "PBEsol": 0.979, "LAK": 1.13, "HSE06": 0.881, "r²SCAN with spin–orbit coupling": 1.02}, {"member": "ScNi2Sn (Fm-3m)", "note": "In HSE06 the program warned of a possible lower state, with a gap or unpaired spins, though true metals can get that warning too. None was searched for.", "r²SCAN": 2.02, "PBEsol": 1.2, "LAK": 2.6, "HSE06": 3.55, "r²SCAN with spin–orbit coupling": 2.04}], "agreement": {"margin": 0.05, "all methods": {"on_each_member's_sign": {"agree": 4, "disagree": 0}, "on_each_pair's_order": {"agree": 5, "disagree": 1}}, "PBEsol against r²SCAN": {"on_each_member's_sign": {"agree": 4, "disagree": 0}, "on_each_pair's_order": {"agree": 5, "disagree": 1}, "mean_difference": -0.228, "mean_absolute_difference_as_percent_of_the_mean_size": 16.7, "mean_absolute_difference_in_changes_between_members_as_percent_of_their_mean_size": 75.8}, "LAK against r²SCAN": {"on_each_member's_sign": {"agree": 4, "disagree": 0}, "on_each_pair's_order": {"agree": 6, "disagree": 0}, "mean_difference": 0.2, "mean_absolute_difference_as_percent_of_the_mean_size": 14.7, "mean_absolute_difference_in_changes_between_members_as_percent_of_their_mean_size": 54.7}, "HSE06 against r²SCAN": {"on_each_member's_sign": {"agree": 4, "disagree": 0}, "on_each_pair's_order": {"agree": 6, "disagree": 0}, "mean_difference": 0.342, "mean_absolute_difference_as_percent_of_the_mean_size": 35.8, "mean_absolute_difference_in_changes_between_members_as_percent_of_their_mean_size": 167.0}, "r²SCAN with spin–orbit coupling against r²SCAN": {"on_each_member's_sign": {"agree": 3, "disagree": 0}, "on_each_pair's_order": {"agree": 3, "disagree": 0}, "mean_difference": 0.00667, "mean_absolute_difference_as_percent_of_the_mean_size": 0.5, "mean_absolute_difference_in_changes_between_members_as_percent_of_their_mean_size": 2.0}}}, {"quantity": "the mean weak-field Hall coefficient at 295 K, for equal relaxation times, in 1e-10 m³/C", "methods_and_checks": ["Plane-wave PAW DFT, on perfect crystals at zero pressure, some of which may really be disordered, or stable only at another pressure or temperature. The main method is r²SCAN. Every method takes the main one's 0 K lattice. The transport is semiclassical, and the scattering isn't calculated: all states are assumed to have equal times. The mean is a third of the Hall tensor's trace, and is negative for electrons. Our Hall coefficients missed their lab check, which was fixed beforehand for equal paths. In 15 nonmagnetic compounds at room temperature, two of them silicides and none an aluminide, the main method's differed from the measured ones by a median 59%, with one sign wrong, and 5 of 14 elements' signs were wrong too. For equal times the compounds' differed by 57%, with no sign wrong. With the phonons' own scattering they differed by 39%, with no sign wrong, in the 14 that gave a value. Most of the measurements are of films or were read off figures, and three doubtful ones were left out. Other studies of three of our worst misses, which we looked for only afterwards, differ from those used by up to tenfold and lie nearer to ours, so these figures may overstate our errors up to twofold."], "members": [{"member": "Ni2ScAl (Fm-3m)", "note": "In HSE06 the program warned of a possible lower state, with a gap or unpaired spins, though true metals can get that warning too. None was searched for.", "r²SCAN": 0.954, "PBEsol": 0.821, "LAK": 1.13, "HSE06": 0.801}, {"member": "ScNi2Ga (Fm-3m)", "note": "In HSE06 the program warned of a possible lower state, with a gap or unpaired spins, though true metals can get that warning too. None was searched for.", "r²SCAN": 0.847, "PBEsol": 0.737, "LAK": 1.09, "HSE06": 0.57, "r²SCAN with spin–orbit coupling": 0.853}, {"member": "ScNi2In (Fm-3m)", "note": "In HSE06 the program warned of a possible lower state, with a gap or unpaired spins, though true metals can get that warning too. None was searched for.", "r²SCAN": 0.608, "PBEsol": 0.512, "LAK": 0.811, "HSE06": 0.38, "r²SCAN with spin–orbit coupling": 0.62}, {"member": "ScNi2Sn (Fm-3m)", "note": "In HSE06 the program warned of a possible lower state, with a gap or unpaired spins, though true metals can get that warning too. None was searched for.", "r²SCAN": 3.42, "PBEsol": 3.01, "LAK": 3.41, "HSE06": 3.48, "r²SCAN with spin–orbit coupling": 3.46}], "agreement": {"margin": 0.05, "all methods": {"on_each_member's_sign": {"agree": 4, "disagree": 0}, "on_each_pair's_order": {"agree": 5, "disagree": 0, "too_close_to_tell": 1}}, "PBEsol against r²SCAN": {"on_each_member's_sign": {"agree": 4, "disagree": 0}, "on_each_pair's_order": {"agree": 6, "disagree": 0}, "mean_difference": -0.187, "mean_absolute_difference_as_percent_of_the_mean_size": 12.8, "mean_absolute_difference_in_changes_between_members_as_percent_of_their_mean_size": 11.3}, "LAK against r²SCAN": {"on_each_member's_sign": {"agree": 4, "disagree": 0}, "on_each_pair's_order": {"agree": 5, "disagree": 0, "too_close_to_tell": 1}, "mean_difference": 0.153, "mean_absolute_difference_as_percent_of_the_mean_size": 10.8, "mean_absolute_difference_in_changes_between_members_as_percent_of_their_mean_size": 9.2}, "HSE06 against r²SCAN": {"on_each_member's_sign": {"agree": 4, "disagree": 0}, "on_each_pair's_order": {"agree": 6, "disagree": 0}, "mean_difference": -0.149, "mean_absolute_difference_as_percent_of_the_mean_size": 12.3, "mean_absolute_difference_in_changes_between_members_as_percent_of_their_mean_size": 12.7}, "r²SCAN with spin–orbit coupling against r²SCAN": {"on_each_member's_sign": {"agree": 3, "disagree": 0}, "on_each_pair's_order": {"agree": 3, "disagree": 0}, "mean_difference": 0.0193, "mean_absolute_difference_as_percent_of_the_mean_size": 1.2, "mean_absolute_difference_in_changes_between_members_as_percent_of_their_mean_size": 1.2}}}, {"quantity": "the mean weak-field Hall coefficient at 295 K, for the phonons' own scattering, in 1e-10 m³/C", "methods_and_checks": ["Plane-wave PAW DFT, on perfect crystals at zero pressure, some of which may really be disordered, or stable only at another pressure or temperature. The main method is r²SCAN. The linearised Boltzmann equation was solved at 295 K, at each functional's own 0 K lattice and without spin–orbit coupling, with harmonic phonons and their couplings from density-functional perturbation theory. It leaves out thermal expansion, anharmonicity, defects and all other scattering. The mean is a third of the Hall tensor's trace, and is negative for electrons. Our Hall coefficients missed their lab check, which was fixed beforehand for equal paths. In 15 nonmagnetic compounds at room temperature, two of them silicides and none an aluminide, the main method's differed from the measured ones by a median 59%, with one sign wrong, and 5 of 14 elements' signs were wrong too. For equal times the compounds' differed by 57%, with no sign wrong. With the phonons' own scattering they differed by 39%, with no sign wrong, in the 14 that gave a value. Most of the measurements are of films or were read off figures, and three doubtful ones were left out. Other studies of three of our worst misses, which we looked for only afterwards, differ from those used by up to tenfold and lie nearer to ours, so these figures may overstate our errors up to twofold."], "members": [{"member": "Ni2ScAl (Fm-3m)", "note": "In HSE06 the program warned of a possible lower state, with a gap or unpaired spins, though true metals can get that warning too. None was searched for.", "r²SCAN": 1.74, "PBEsol": 1.41, "RPBE": 1.49}, {"member": "ScNi2Ga (Fm-3m)", "note": "In HSE06 the program warned of a possible lower state, with a gap or unpaired spins, though true metals can get that warning too. None was searched for.", "r²SCAN": 1.42, "PBEsol": 1.17, "RPBE": 0.996}, {"member": "ScNi2In (Fm-3m)", "note": "In HSE06 the program warned of a possible lower state, with a gap or unpaired spins, though true metals can get that warning too. None was searched for.", "r²SCAN": 0.878, "PBEsol": 0.736, "RPBE": 0.687}, {"member": "ScNi2Sn (Fm-3m)", "note": "In HSE06 the program warned of a possible lower state, with a gap or unpaired spins, though true metals can get that warning too. None was searched for.", "r²SCAN": 5.93, "PBEsol": 4.49, "RPBE": 5.72}], "agreement": {"margin": 0.05, "all methods": {"on_each_member's_sign": {"agree": 4, "disagree": 0}, "on_each_pair's_order": {"agree": 6, "disagree": 0}}, "PBEsol against r²SCAN": {"on_each_member's_sign": {"agree": 4, "disagree": 0}, "on_each_pair's_order": {"agree": 6, "disagree": 0}, "mean_difference": -0.54, "mean_absolute_difference_as_percent_of_the_mean_size": 21.7, "mean_absolute_difference_in_changes_between_members_as_percent_of_their_mean_size": 25.7}, "RPBE against r²SCAN": {"on_each_member's_sign": {"agree": 4, "disagree": 0}, "on_each_pair's_order": {"agree": 6, "disagree": 0}, "mean_difference": -0.269, "mean_absolute_difference_as_percent_of_the_mean_size": 10.8, "mean_absolute_difference_in_changes_between_members_as_percent_of_their_mean_size": 4.8}}}, {"quantity": "the transverse magnetoresistance at 295 K, in 10 T and for a path of 10 nm, in %", "methods_and_checks": ["Plane-wave PAW DFT, on perfect crystals at zero pressure, some of which may really be disordered, or stable only at another pressure or temperature. The main method is r²SCAN. Every method takes the main one's 0 K lattice. The transport is semiclassical, and the scattering isn't calculated: all states are assumed to have equal paths. It's a mean over three axes at right angles, and has no lab check."], "members": [{"member": "Ni2ScAl (Fm-3m)", "note": "In HSE06 the program warned of a possible lower state, with a gap or unpaired spins, though true metals can get that warning too. None was searched for.", "r²SCAN": 0.78, "PBEsol": 0.83, "LAK": 0.73, "HSE06": 0.77}, {"member": "ScNi2Ga (Fm-3m)", "note": "In HSE06 the program warned of a possible lower state, with a gap or unpaired spins, though true metals can get that warning too. None was searched for.", "r²SCAN": 0.8, "PBEsol": 0.84, "LAK": 0.77, "HSE06": 0.79, "r²SCAN with spin–orbit coupling": 0.76}, {"member": "ScNi2In (Fm-3m)", "note": "In HSE06 the program warned of a possible lower state, with a gap or unpaired spins, though true metals can get that warning too. None was searched for.", "r²SCAN": 0.82, "PBEsol": 0.85, "LAK": 0.8, "HSE06": 0.81, "r²SCAN with spin–orbit coupling": 0.8}, {"member": "ScNi2Sn (Fm-3m)", "note": "In HSE06 the program warned of a possible lower state, with a gap or unpaired spins, though true metals can get that warning too. None was searched for.", "r²SCAN": 1.4, "PBEsol": 1.5, "LAK": 1.1, "HSE06": 0.91, "r²SCAN with spin–orbit coupling": 1.3}], "agreement": {"margin": 0.01, "all methods": {"on_each_member's_sign": {"agree": 4, "disagree": 0}, "on_each_pair's_order": {"agree": 4, "disagree": 0, "too_close_to_tell": 2}}, "PBEsol against r²SCAN": {"on_each_member's_sign": {"agree": 4, "disagree": 0}, "on_each_pair's_order": {"agree": 4, "disagree": 0, "too_close_to_tell": 2}, "mean_difference": 0.055, "mean_absolute_difference_as_percent_of_the_mean_size": 5.8, "mean_absolute_difference_in_changes_between_members_as_percent_of_their_mean_size": 11.7}, "LAK against r²SCAN": {"on_each_member's_sign": {"agree": 4, "disagree": 0}, "on_each_pair's_order": {"agree": 6, "disagree": 0}, "mean_difference": -0.1, "mean_absolute_difference_as_percent_of_the_mean_size": 10.5, "mean_absolute_difference_in_changes_between_members_as_percent_of_their_mean_size": 45.7}, "HSE06 against r²SCAN": {"on_each_member's_sign": {"agree": 4, "disagree": 0}, "on_each_pair's_order": {"agree": 6, "disagree": 0}, "mean_difference": -0.13, "mean_absolute_difference_as_percent_of_the_mean_size": 13.7, "mean_absolute_difference_in_changes_between_members_as_percent_of_their_mean_size": 76.6}, "r²SCAN with spin–orbit coupling against r²SCAN": {"on_each_member's_sign": {"agree": 3, "disagree": 0}, "on_each_pair's_order": {"agree": 3, "disagree": 0}, "mean_difference": -0.0533, "mean_absolute_difference_as_percent_of_the_mean_size": 5.3, "mean_absolute_difference_in_changes_between_members_as_percent_of_their_mean_size": 13.3}}}]}